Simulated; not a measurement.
{"formula": "C13H8ClCuN5O", "space_group": "P2_1/m", "property": "refractive index and optical absorption", "method": {"name": "r²SCAN+rVV10 by independent particles, moved to HSE06's gap, without excitons, local fields, phonons or spin–orbit coupling", "program": "dft", "known_error": "We have no test on magnets, and in our tests on 54 other crystals with direct gaps over 1.2 eV, it missed the refractive index measured below the gap by 3% on average."}, "notes": ["The onsets share the error of HSE06's gap. In our tests on nine magnetic oxides of copper, HSE06's gap was always wider than the measured one, by 1.4 eV on average.", "Coordinates of k are in the reciprocal axes of the conventional cell.", "The remaining notes are on the crystal's structure and ground state.", "r²SCAN binds monovalent Cu in halides too weakly against divalent Cu and the metal, by 0.3 to 0.5 eV for each Cu atom in our tests against measurement. So it makes the real CuCl, CuBr and CuI unstable, and halides with less Cu too stable.", "Without a U, the gap in r²SCAN+rVV10 of a compound with moments on an open d shell can be several times too narrow.", "r²SCAN+rVV10 can choose the wrong magnetic order, or give one to a crystal that really has none."], "caution": "Some of these results are doubtful; see the notes after them.", "structure": {"cell": {"a": 3.66, "b": 13.648, "c": 11.7, "beta": 94.7}, "sites": [["Cu", "2e", 0.0939, 0.25, 0.1739], ["C", "2e", 0.5941, 0.25, 0.5203], ["C", "4f", 0.0257, 0.0908, 0.735], ["C", "4f", 0.0766, 0.5797, 0.6953], ["C", "4f", 0.1186, 0.5665, 0.1627], ["C", "4f", 0.1258, 0.0165, 0.6625], ["C", "4f", 0.1625, 0.0317, 0.136], ["C", "4f", 0.1778, 0.6657, 0.6283], ["O", "2e", 0.4533, 0.25, 0.612], ["N", "2e", 0.9005, 0.25, 0.3197], ["N", "4f", 0.0677, 0.1032, 0.2051], ["N", "4f", 0.3282, 0.6605, 0.5314], ["H", "4f", 0.0667, 0.1661, 0.7107], ["H", "4f", 0.2, 0.6226, 0.1043], ["H", "4f", 0.2466, 0.033, 0.5831], ["H", "4f", 0.2786, 0.0555, 0.0583], ["Cl", "2e", 0.4736, 0.25, 0.034]], "relaxed_in": "r²SCAN+rVV10", "starting_structure": "a measured one from the Crystallography Open Database"}, "values": {"refractive_index_at_long_wavelengths": 1.85, "electronic_permittivity": 3.43, "refractive_index_at_589_nm": 1.9, "refractive_index_at_589_nm_by_polarisation": {"at 30° from a": 1.56, "along b": 2.0, "at 25° from c": 2.1}, "birefringence_at_long_wavelengths": 0.492, "birefringence_at_589_nm": 0.538, "abbe_number": 25, "onset_of_direct_absorption_at_1_per_μm_eV": 3.61, "onset_above_band_gap_eV": 0.18, "onset_of_direct_absorption_at_10_per_μm_eV": 4.93, "direct_absorption_at_589_nm_per_μm": 0, "efficiency_of_an_ideal_solar_cell_0.5_μm_thick_by_direct_absorption_percent": 0.3}, "ground_state": {"method": "r²SCAN+rVV10", "program": "dft", "energy_above_hull_meV_per_atom": 219, "magnetic_order": "antiferromagnetic", "kind_of_order_is_decided_in_this_method": false}, "notes_on_the_results": {"notes": ["Every transition is moved up by 1.92 eV, which makes the least direct gap 3.61 eV, as in HSE06. The band gap in HSE06 is 3.43 eV, and without phonons nothing is absorbed between the two.", "The transition across r²SCAN+rVV10's least direct gap, at the zone-boundary point k = (0, 0.5, 0.5), is forbidden or nearly so: its Kane energy 2|p|²/m is under 0.01 eV. The first transition at that point whose mean Kane energy is 1 eV or more lies 1.87 eV higher.", "Some polarisation reaches 1 per μm at 3.61 eV, and each has done so by 4.59 eV. But they don't all reach it at once until 4.87 eV.", "Up to 11 eV, the mean ε₂, smoothed by 0.1 eV, has peaks of 5.7 at 6.2 eV and 3.9 at 7.7 eV.", "The shift exceeds the gap that it corrects, so the strength of the absorption near the edge is uncertain. Where that absorption is strong, the index is uncertain too, even at long wavelengths. In a magnet one shift for all transitions is crude, and those within an ion's own shell, which colour many such crystals, are missing. Local fields would lower the index and the absorption most for light polarised perpendicular to its chains.", "The remaining notes are on the crystal's structure and ground state.", "The magnetic order is undecided, since the lowest states are too close to rank with confidence.", "The gap depends on the order: in r²SCAN+rVV10 and on the same k-points, another state, with a net moment of 1.0 μB per formula unit, has a gap that is 0.11 eV narrower."]}, "run_times": {"this_property": ["HSE06 single point with band energies (58 atoms, 12 k-points, bands at 5 k-points, spin-polarised): 86 s on 32 vCPUs (AMD EPYC).", "r²SCAN+rVV10 single point with independent-particle optics (58 atoms, 72 k-points, 36-point k-mesh for the optics, 258 bands, k·p interpolation between the k-points, spin-polarised): 2.8 min on 16 vCPUs (AMD EPYC).", "r²SCAN+rVV10 single point with independent-particle optics (58 atoms, 72 k-points, 1 k-point for the optics, 76 empty bands, spin-polarised): 3.5 min on 16 vCPUs (AMD EPYC).", "Together these used 2.4 vCPU-hours."]}}